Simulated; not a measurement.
{"formula": "Ag2FeI4", "space_group": "I-42m", "property": "magnetic ordering temperature, exchange couplings and magnons", "method": {"name": "r²SCAN+U+rVV10 (U = 2.5 eV on Fe) fit to collinear orders' energies, with a classical Monte Carlo", "program": "The DFT code and UppASD 6.0.2", "known_error": "On oxides and fluorides with a U it was mostly too low, and came within a quarter of the measured ordering temperature for 7 of 9 in our first test but only 1 of 11 in a second, where it gave 0.1 to 2 times the measured one, and it was far too high for a ferromagnetic iodide."}, "notes": ["These values belong to the calculated collinear order, which may well not be the real one, and another order would have others.", "The couplings are from the energies of collinear orders, with the relaxed crystal held. 12 runs were made, in cells of up to 28 atoms. The k-meshes have 10 to 27 points.", "The model leaves out anisotropy, which can hold a collinear order against a small gain.", "The Curie–Weiss temperature is much rougher than an ordering temperature, and can have the wrong sign where couplings compete.", "A coupling's neighbours are the number of such pairs that an atom of its first site has, on average.", "With the same couplings, quantum spins S would have mean-field and Curie–Weiss temperatures (S + 1)/S times as large as these classical ones.", "With a U the couplings and magnons may still be too strong. Classical spins order too low, which can hide that in the temperature.", "The values leave out spin–orbit coupling.", "The remaining notes are on the crystal's structure and ground state.", "In our tests on five chlorides and bromides, the gap in r²SCAN with a U was up to 1.5 eV too narrow.", "With spin–orbit coupling a gap in r²SCAN+U+rVV10 is usually too narrow, so it needn't be nearer the real one than the gap without.", "r²SCAN+U+rVV10 can choose the wrong magnetic order, or give one to a crystal that really has none."], "caution": "Some of these results are doubtful; see the notes after them.", "values": {"neel_temperature_K": null, "mean_field_temperature_K": null, "curie_weiss_temperature_K": -8.3, "model_keeps_the_order": false, "magnon_bandwidth_meV": null, "mean_spins_with_what_they_induce_μB": {"Fe": 4.0}, "chief_couplings": [{"pair": "Fe–Fe", "distance_Å": 7.66, "neighbours": 8, "spins": "half opposed", "J_meV": -0.16}, {"pair": "Fe–Fe", "distance_Å": 8.97, "neighbours": 4, "spins": "opposed", "J_meV": -0.22}]}, "structure": {"cell": {"a": 6.346, "c": 12.406}, "sites": [["Ag", "4d", 0, 0.5, 0.25], ["Fe", "2a", 0, 0, 0], ["I", "8i", 0.2527, 0.2527, 0.1128]], "relaxed_in": "r²SCAN+U+rVV10 (U = 2.5 eV on Fe)", "starting_structure": "a calculated one, made by putting other elements into a structure from the Materials Project or the Crystallography Open Database and relaxing it with the learned potential PET-OMat"}, "ground_state": {"method": "r²SCAN+U+rVV10", "program": "dft", "energy_above_hull_meV_per_atom": 30, "magnetic_order": "antiferromagnetic"}, "notes_on_the_results": {"notes": ["They are fitted to E = −Σ J e·e over pairs of unit vectors, so a positive J favours parallel spins. There are 3 couplings, out to 9.0 Å, which take in those of longer bonds. Of the couplings, 1 is too small to tell from none, and taken as none. The fit misses the energies by 0.04 meV per spin, where those energies span 1.5 meV per spin. So large a misfit could hide weak couplings that matter, so the results are rough.", "All of one atom's couplings add up to: Fe +0.88 meV. In such a sum each counts as positive where it favours this order. In the model, parallel spins lie 1.5 meV per spin above this order, with the structure held.", "Cooled in UppASD, the model ends in a spiral or canted state, 0.12 meV per spin below this order. That gain is 20.7% of the cooled state's energy. In that state the Fe–Fe pairs at 7.66 Å that are parallel in this order have a mean cosine of −0.31, and the Fe–Fe pairs at 7.66 Å that are opposed in this order have a mean cosine of −0.38.", "In a classical Monte Carlo (UppASD) the cooled state orders at 2.5 K, against 4.2 K in mean field. Since that state isn't the collinear order that was calculated, neither of its temperatures is given as a value. The order's stiffness depends on distant couplings, which stand in for all longer ones, so the Monte Carlo's figure is rough."]}, "run_times": {"this_property": ["r²SCAN+U+rVV10 single point, 8 runs (spin-polarised): from 14 s (14 atoms, 25 k-points) to 85 s (28 atoms, 12 k-points) on 16 vCPUs (Intel Xeon), summing to 5.7 min.", "r²SCAN+U+rVV10 single point, 4 runs (14 atoms, spin-polarised): from 47 s to 69 s (both of those: 3×3×3 k-mesh) on 4 vCPUs (Intel Xeon), summing to 3.6 min.", "UppASD, classical Heisenberg Monte Carlo temperature scan with the model's ground state (2 spins and 12 couplings per cell, supercells of some thousands of spins): 23 s on 16 vCPUs (AMD EPYC).", "Together these used 1.9 vCPU-hours."]}}